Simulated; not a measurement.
{"formula": "Ca6Ag16N", "space_group": "Im-3m", "property": "relaxed structure and formation energy", "method": {"name": "r²SCAN", "program": "dft", "known_error": "On alloys and other crystals with few anions or none in our tests, it missed measured formation enthalpies by 0.05 eV per atom and volumes by 1.5% on average. Its competing phases and elements may have used one too. Put on one zero, their energies agreed within 0.13 meV per atom in nine of ten, but about one magnetic run in fifty ended in another state."}, "notes": ["A learned potential took the relaxation's first steps, and DFT finished it. No distortion of lower symmetry was looked for, except any that an order of spins or orbitals brings, so the crystal may be unstable against one.", "The hull is built from a list of measured and predicted phases of these elements, in the same method. Most of those were relaxed by a learned potential and then loosely by DFT, which in a few left the potential's cell as it was.", "In our tests the cohesive energies of 22 transition metals missed by 0.4 eV per atom on average, and a compound carries its elements' errors in proportion.", "The states at the Fermi level are averaged over about 0.1 eV.", "A label such as Ag1 counts that element's sites, in the structure's order.", "The formation energy is relative to fcc Ca, fcc Ag and N₂ molecules.", "Our list of phases has no other structure of this formula, so none was compared."], "structure": {"cell": {"a": 9.782}, "sites": [["Ca", "12e", 0.2553, 0, 0], ["Ag", "8c", 0.25, 0.25, 0.25], ["Ag", "24h", 0, 0.3467, 0.3467], ["N", "2a", 0, 0, 0]], "relaxed_in": "r²SCAN", "before_relaxation": {"source": "a measured one from the Crystallography Open Database", "space_group": "Im-3m", "cell": {"a": 9.785}, "sites": [["Ca", "12e", 0.2565, 0, 0], ["Ag", "8c", 0.25, 0.25, 0.25], ["Ag", "24h", 0, 0.3467, 0.3467], ["N", "2a", 0, 0, 0]]}}, "values": {"formation_energy_eV_per_atom": -0.311, "energy_above_hull_meV_per_atom": 0, "cohesive_energy_eV_per_atom": 3.06, "band_gap_eV": 0.0, "states_at_fermi_level_per_eV_per_atom": 0.3, "unenhanced_sommerfeld_coefficient_mJ_per_K2_per_mol_of_atoms": 0.71, "density_g_per_cm3": 7.03, "volume_Å3_per_atom": 20.35, "magnetic_order": "none", "dimensions_of_bonding": 3, "is_polar": false, "nearest_neighbours_Å": {"Ca–N": 2.5, "Ag–Ag": 2.79}, "neighbours": {"Ca": "1 N at 2.50 Å and 12 Ag (4 at 3.20, 4 at 3.46 and 4 at 3.51 Å)", "Ag1": "6 Ag at 2.79 Å and 6 Ca at 3.46 Å [icosahedron]", "Ag2": "8 Ag (2 at 2.79, 4 at 2.84 and 2 at 3.00 Å) and 4 Ca (2 at 3.20 and 2 at 3.51 Å) [distorted icosahedron]", "N": "6 Ca at 2.50 Å [NCa₆ octahedron]"}, "shortest_distances_of_other_pairs_Å": {"Ca–Ca": 3.53}, "lowest_mixture_of_other_formulas": [{"formula": "Ca2Ag7", "space_group": "Cmcm", "share_of_atoms": 0.88, "formation_energy_eV_per_atom": -0.218, "structure_is_from": "the Materials Project"}, {"formula": "Ca3N2", "space_group": "Ia-3", "share_of_atoms": 0.109, "formation_energy_eV_per_atom": -0.953, "structure_is_from": "the Materials Project"}, {"formula": "Ag", "share_of_atoms": 0.011}], "energy_above_that_mixture_meV_per_atom": -15}, "measured": ["Measured at an unlisted temperature: a = 9.785 Å (Angewandte Chemie (German Edition) 106, 713, 1994; COD 1509634). The relaxed volume is 0.1% smaller. In the measured cell, the relaxed fractional coordinates put every atom within 0.02 Å of its measured place.", "Measured: volume 20.36 Å³/atom (diffraction)."], "notes_on_the_results": {"notes": ["The relaxed crystal is itself among the listed phases, one from the Materials Project, and the Materials Project or the COD lists a sample in its space group.", "No lower state came from starting with parallel spins."]}, "run_times": {"relaxation_and_ground_state": ["The learned potential PET-MAD, first guess at the structure, which DFT may not use (23 atoms): 9 s on 4 vCPUs (Intel Xeon).", "r²SCAN single point, 3 runs (23 atoms): from 17 s (5×5×5 k-mesh, light settings) to 33 s (6×6×6 k-mesh) on 4 vCPUs (AMD EPYC), summing to 72 s.", "r²SCAN single point, 2 runs (23 atoms, 5×5×5 k-mesh, spin-polarised, light settings): 12 to 15 s each on 16 vCPUs (AMD EPYC).", "r²SCAN relaxation (23 atoms, 5×5×5 k-mesh, 4 steps): 11 s on 16 vCPUs (AMD EPYC).", "r²SCAN single point with band energies (23 atoms, 5×5×5 k-mesh, bands at 29 k-points): 13 s on 16 vCPUs (AMD EPYC).", "Together these used 19 vCPU-minutes."]}}